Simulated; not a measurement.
{"material": "amorphous Si₅₆Ca₄₄ oxide", "nominal_atomic_percent": {"Ca": 17.19, "O": 60.94, "Si": 21.88}, "how_its_cells_were_made": "The learned potential PET-MAD-S 1.6 cooled 6 melts of about 100 atoms (starting temperature 3600 to 4000 K) at 79 to 88 K/ps, with its pressure corrected to DFT's, to 45% of their starting temperature, and then to 300 K in a few ps. VASP, in r²SCAN+rVV10 without spin, then relaxed each glass's atoms and volume at 0 K. Springs kept the hot anions from pairing. So fast a quench leaves more disorder than a real glass has, and the composition may really crystallise or unmix.", "cell": "Number 3 of 6. One cell's values scatter about the glass's.", "atoms_in_the_cell": {"Ca": 18, "O": 62, "Si": 22}, "structure": {"method": "A learned potential's quench, last relaxed in r²SCAN+rVV10 by our DFT code.", "cubic_cell_side_angstrom": 11.323, "positions_angstrom": {"Ca": [[8.08, 0.72, 8.55], [4.08, 6.31, 8.0], [6.07, 2.49, 2.82], [1.04, 6.3, 3.65], [9.46, 3.75, 11.15], [10.8, 2.81, 8.09], [0.8, 5.94, 9.21], [0.36, 9.92, 1.75], [2.81, 6.55, 0.83], [1.14, 1.26, 4.75], [6.21, 5.3, 5.03], [9.37, 7.93, 3.85], [3.72, 10.78, 3.05], [9.5, 3.81, 3.53], [9.41, 8.26, 10.52], [4.49, 10.12, 8.43], [4.81, 1.29, 10.82], [10.09, 9.17, 7.3]], "O": [[10.05, 11.32, 3.04], [2.93, 9.35, 1.57], [3.97, 10.57, 10.61], [2.9, 2.7, 9.92], [7.2, 3.73, 1.13], [4.76, 4.2, 8.65], [11.27, 8.23, 9.18], [8.78, 2.3, 7.07], [0.36, 10.32, 10.77], [2.56, 7.92, 4.52], [4.86, 4.05, 3.77], [9.87, 0.09, 0.48], [7.42, 3.19, 4.68], [10.51, 10.85, 5.64], [7.04, 8.4, 10.71], [4.47, 8.02, 11.23], [8.97, 4.72, 5.77], [10.15, 5.91, 2.81], [2.25, 7.4, 8.08], [5.01, 8.8, 4.22], [2.12, 10.53, 4.63], [0.26, 8.65, 3.71], [9.89, 7.18, 5.99], [6.17, 2.01, 9.01], [0.76, 6.83, 1.36], [6.81, 4.0, 7.14], [9.58, 1.79, 9.93], [3.01, 5.45, 10.21], [5.7, 0.33, 3.67], [0.7, 1.25, 10.02], [9.68, 2.44, 1.73], [4.01, 1.51, 1.58], [1.66, 0.55, 2.39], [3.58, 9.07, 6.55], [2.63, 4.61, 5.1], [4.63, 6.7, 5.82], [7.75, 0.62, 2.15], [0.37, 3.82, 10.12], [8.12, 0.37, 4.79], [6.1, 6.07, 0.33], [9.87, 6.03, 0.02], [0.25, 5.16, 5.62], [1.9, 9.96, 8.45], [0.92, 8.85, 6.28], [9.85, 8.22, 1.49], [10.38, 5.16, 7.94], [2.11, 4.85, 7.67], [8.31, 8.36, 8.48], [2.52, 2.77, 3.34], [1.12, 2.75, 6.42], [2.83, 5.33, 2.63], [4.88, 3.77, 11.17], [1.66, 2.71, 0.83], [6.6, 10.38, 8.93], [10.3, 2.01, 4.6], [7.09, 4.35, 9.85], [7.13, 7.05, 3.99], [6.04, 8.23, 1.86], [2.17, 8.52, 10.6], [7.45, 9.57, 3.53], [5.51, 8.07, 8.53], [9.96, 10.8, 9.02]], "Si": [[10.47, 6.7, 1.38], [7.21, 11.19, 3.55], [8.06, 3.38, 6.16], [1.02, 9.28, 9.74], [6.37, 4.5, 0.03], [9.37, 0.88, 1.8], [9.75, 0.5, 4.65], [6.88, 8.77, 9.03], [6.39, 8.32, 3.43], [3.76, 4.09, 9.97], [10.54, 0.4, 10.25], [1.38, 9.13, 4.73], [3.28, 4.21, 3.67], [10.18, 5.67, 6.43], [3.4, 9.29, 0.06], [4.01, 8.04, 5.28], [2.46, 1.86, 1.95], [5.98, 7.68, 0.36], [1.56, 4.29, 6.3], [1.33, 2.64, 10.56], [6.28, 3.55, 8.63], [2.12, 8.76, 7.34]]}}, "density": {"method": "The volume that VASP's r²SCAN+rVV10 gave after the learned potential's quench.", "known_error": "It was 4% from the measured density (root mean square) in 45 oxide glasses and dense films.", "g_per_cm3": 2.67}, "thermal_conductivity": {"method": "Calculated by the harmonic theory of Allen and Feldman, in r²SCAN+rVV10 without spin, by our plane-wave PAW DFT code. That relaxed the cell's atoms again at its volume, to 0.003 eV/Å, and found its force constants by perturbation theory, at 500 eV and Γ. They were interpolated to 4×4×4 wavevectors, with the long-ranged forces of the Born charges. A mode's diffusivity sums its couplings to the others by the heat flux, and we gave that sum's delta function a Gaussian's standard deviation of 1.2 meV, which is four spacings of the lower half of the modes. The modes have Bose–Einstein statistics, and the structure is frozen at every temperature. Anharmonicity, the long free paths of sound waves, any electrons' heat and a film's interfaces are left out.", "known_error": "It usually reads low, and it failed its check on films. For about 55 bulk oxide glasses at room temperature, it gave a median 0.8 of the measured value, and 0.65 to 1.1 for eight in ten. About a quarter of those were measured as diffusivities, which we multiplied by our own heat capacities. For 19 oxide and nitride films the median was 0.8 too, but that range was 0.5 to 1.6, and it predicted the changes between one laboratory's films no better than assuming none. In–Zn and In–Ga–Zn oxides read 0.45 to 0.75, and no oxide of Hf or Zr could be checked. Other temperatures are nearly unchecked, and the cold values can be much lower still, as Si₃N₄'s was at 100 K.", "at_300_k_w_per_m_k": 0.77, "along_x_y_and_z_at_300_k_w_per_m_k": [0.793, 0.724, 0.794], "by_temperature_w_per_m_k": {"100 K": 0.432, "150 K": 0.576, "200 K": 0.667, "250 K": 0.727, "300 K": 0.77, "400 K": 0.827, "500 K": 0.862, "600 K": 0.884}}, "dielectric_response": {"method": "Perturbation theory in r²SCAN+rVV10 by our DFT code, on a shifted 2×2×2 mesh, with the ions' part from the harmonic modes at Γ. One soft mode can dominate that part in a cell.", "known_error": "These weren't themselves checked against measurements. In 356 oxide cells both constants were a median 2% above those of a method in VASP, whose static constant erred by about 25% against measured oxides. That one was 1.6 to 1.8 times too high for five of nine films with much La or Zr, and only 0.4 to 0.6 of the four highest measured constants, those of Nb₂O₅, SrTa₂O₆, LaLuO₃ and a bismuth borate.", "electronic_dielectric_constant": 2.57, "static_dielectric_constant": 7.96, "mean_born_charges_e": {"Ca": 2.33, "O": -1.76, "Si": 3.05}}, "run_times": ["r²SCAN+rVV10 relaxation, perturbation theory with a field and Allen–Feldman sums in our DFT code (102 atoms): 505 s on 16 vCPUs (AMD EPYC)."]}